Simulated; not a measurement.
{"formula": "CdFeTeO6", "space_group": "P4_2nm", "property": "magnetic ground state among collinear orders", "method": {"name": "r²SCAN+U (U = 2.5 eV on Fe)", "program": "dft", "known_error": "On oxides and halides with a U in our tests, it told rightly whether a magnet has a net moment or is an antiferromagnet in 158 of 184, missed measured ordered moments by 0.3 μB on average, and gave an order to 10 of 11 that really have none. Its competing phases and elements may have used any of our builds. Put on one zero, their energies agreed within 0.13 meV per atom in nine of ten, but about one magnetic run in fifty ended in another state."}, "notes": ["The moments are spins alone, and a site's is that within a sphere whose radius is about 0.4 of its atom's shortest bond.", "A label such as O1 counts that element's sites, in the structure's order.", "The values with spin–orbit coupling rest on a further run, with no atom moved and the spins started along c. All the others leave it out."], "caution": "Some of these results are doubtful; see the notes after them.", "structure": {"cell": {"a": 4.754, "c": 9.417}, "sites": [["Cd", "2a", 0, 0, 0], ["Fe", "2a", 0, 0, 0.3295], ["Te", "2a", 0, 0, 0.6676], ["O", "4c", 0.1743, 0.1743, 0.5018], ["O", "4c", 0.2014, 0.2014, 0.8106], ["O", "4c", 0.2124, 0.2124, 0.1792]], "relaxed_in": "r²SCAN+U (U = 2.5 eV on Fe)", "starting_structure": "a calculated one from the Alexandria database"}, "values": {"magnetic_order": "antiferromagnetic", "kind_of_order_is_decided_in_this_method": false, "net_moment_μB_per_formula_unit": 0.0, "site_moments_μB": {"Cd": [0.07, -0.07], "Fe": [3.91, -3.91], "O1": [0.1, -0.1], "O2": [0.13, -0.13]}, "with_spin_orbit": {"sizes_of_spin_moments_μB": {"Fe": 3.91}}, "without_it_on_the_same_k_points": {"sizes_of_spin_moments_μB": {"Fe": 3.91}}, "list_of_orders": [{"order": "the ground state's order (spins opposed in all of the Fe–Fe pairs at 4.75 Å and half at 5.78 Å)", "energy_meV_per_magnetic_atom": -0.1}, {"order": "parallel spins", "energy_meV_per_magnetic_atom": 0}, {"order": "spins opposed in half of the Fe–Fe pairs at 4.75 Å and 1/4 at 5.78 Å", "energy_meV_per_magnetic_atom": 12.6}, {"order": "spins opposed in half of the Fe–Fe pairs at 4.75 Å and half at 5.78 Å", "energy_meV_per_magnetic_atom": 24}]}, "ground_state": {"method": "r²SCAN+U", "program": "dft", "energy_above_hull_meV_per_atom": 141}, "notes_on_the_results": {"notes": ["By their coarse meshes of k-points, the list's energies can be several meV off.", "The magnetic order is undecided, since the lowest states are too close to rank with confidence. One of them has a net moment of 4.0 μB per formula unit, and the values are for another. Spins are opposed in all of the Fe–Fe pairs at 4.75 Å and in half at 5.79 Å. The spins form (111) layers 1.6 Å apart, two up and two down.", "This is the lowest state found from nine collinear starts. The list's distances and energies, per Fe, are from rougher runs with fewer k-points, on the structure relaxed from parallel spins. With the two compared states relaxed and with the full k-points, this state lies 2.0 meV per Fe below parallel spins. The list leaves out further states, from +18.1 up.", "The electrons with a U may settle in several states, and this is the lowest that a search found in this cell.", "The crystal comes out as a metal with its U, which suits insulators: a U favours moments, and an order of charges or orbitals that would open a gap can be missed."]}}